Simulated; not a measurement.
{"formula": "NaPuCl5", "space_group": "C2/c", "property": "orbital make-up of the electronic states", "method": {"name": "r²SCAN+U (U = 1 eV on Pu), with Löwdin's projections of the states", "program": "dft", "known_error": "We haven't tested it with a U on an f shell, and without a U another choice of orbitals often changes a share by 10 to 60% of itself, and typically moves a centre by 0.1 eV, or by 0.3 for an early metal's d and 0.7 for a metal's p."}, "notes": ["The DFT code projects the states on free atoms' orbitals, made orthogonal by Löwdin's method, and our own script averages over energy, so counts and shares are approximate.", "A shell's centre is the mean energy of the middle 80% of its filled states, over all its element's atoms, and its marks are the means around their 10% and 90% points. Its count includes its share of the bonds, so a formally empty shell has one too.", "Energies are from the valence-band top, and states are counted down to −12 eV, or −17 for Pu 6d and Cl 3p. A shell may have gaps between its marks, so its centre is a mean and needn't be a level. Weight in a distant band can pull a mark far out, and the centre too.", "The U lowers the filled states of the shell that it acts on and raises the empty ones, so these figures depend on its size.", "In reality the 5f states of Pu are much changed by spin–orbit coupling and by correlation, which are left out, so their figures are only a rough guide.", "The shares of the highest filled and the lowest empty state are means over any states that are degenerate with them. Those within 0.3 eV can differ, since a flatter band nearby can outweigh that state.", "The rest of the states lies in shells that aren't named, such as most elements' outer s, or in no orbital, as between the atoms. Most metals' empty p shells aren't projected on, so their neighbours' counts and shares take in part of that weight.", "The d shell of Pu is wide enough to take in part of the neighbours' states, so its weight in the filled states can be too high.", "The remaining notes are on the crystal's structure and ground state.", "r²SCAN+U can choose the wrong magnetic order, or give one to a crystal that really has none."], "caution": "The crystal's structure or ground state is in some doubt; see the notes after the results.", "values": {"filled_shells": {"Pu 6d": {"electrons_per_atom": 2.2, "centre_eV": null, "lower_mark_eV": null, "upper_mark_eV": -1.4}, "Pu 5f": {"electrons_per_atom": 4.8, "centre_eV": -1.74, "lower_mark_eV": -2.6, "upper_mark_eV": -0.6}, "Cl 3p": {"electrons_per_atom": 5.4, "centre_eV": -1.49, "lower_mark_eV": -2.9, "upper_mark_eV": -0.5}}, "shares_within_0.3_eV_of_the_valence_band_top_percent": {"Cl 3p": 86, "Pu 5f": 12, "the rest": 1}, "shares_within_0.3_eV_of_the_conduction_band_bottom_percent": {"Pu 5f": 85, "Cl 3p": 13, "the rest": 2}, "shares_of_the_highest_filled_state_percent": {"Cl 3p": 75, "Pu 5f": 23, "the rest": 2}, "shares_of_the_lowest_empty_state_percent": {"Pu 5f": 94, "Cl 3p": 5, "the rest": 1}, "other_spins_edge_below_the_valence_band_top_eV": 0.21, "other_spins_edge_above_the_conduction_band_bottom_eV": 1.1, "top_and_bottom_have_opposite_spins": false}, "structure": {"cell": {"a": 8.709, "b": 11.226, "c": 8.141, "beta": 94.05}, "sites": [["Na", "4a", 0, 0, 0], ["Pu", "4e", 0, 0.4175, 0.25], ["Cl", "4e", 0, 0.1845, 0.25], ["Cl", "8f", 0.0524, 0.374, 0.5713], ["Cl", "8f", 0.2028, 0.0936, 0.7722]], "relaxed_in": "r²SCAN+U (U = 1 eV on Pu)", "starting_structure": "a calculated one from the Alexandria database"}, "ground_state": {"method": "r²SCAN+U", "program": "dft", "energy_above_hull_meV_per_atom": 15, "magnetic_order": "ferromagnetic", "kind_of_order_is_decided_in_this_method": false}, "notes_on_the_results": {"notes": ["Part of Pu 6d lies far down, among the s bands, which pull its lower mark down to −13.8 eV, and can pull its centre too, which comes out at −4.94 eV, so neither is given as a value.", "The remaining notes are on the crystal's structure and ground state.", "The ground state's moments on plutonium are the spins alone, without the orbital moments that spin–orbit coupling brings. The real moments on plutonium, and their order, may be quite different, or they may vanish.", "The magnetic order is undecided, since the lowest states are too close to rank with confidence.", "The gap depends on the order: in r²SCAN+U and on the same k-points, another state, with opposed spins and no net moment, has a gap that is 0.05 eV wider.", "The electrons with a U may settle in several states, and this is the lowest that a search found in this cell."]}, "run_times": {"this_property": ["r²SCAN+U single point with density of states (14 atoms, 48 k-points, 448-point k-mesh for the density of states, spin-polarised): 2.5 min on 16 vCPUs (Intel Xeon)."]}}